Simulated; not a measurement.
{"formula": "Sr2NiUO6", "space_group": "P2_1/c", "property": "Bader charges", "method": {"name": "r²SCAN+U (U = 2.4 eV on Ni and 1 eV on uranium), with Bader's analysis of the density", "program": "our DFT code", "known_error": "In our tests on over 100 crystals, our DFT code's and VASP's mean charges of an element differed by 0.01 e in the median, and by about 0.3 e at most, in perchlorates, where our DFT code's match a calculation with all the electrons."}, "notes": ["A Bader charge is not an oxidation state: in a salt it's usually smaller, and in an alloy it also counts how the atoms share the space.", "Our own script averages the atoms' charges, and gives any maximum of the density on a bond between two like atoms of a non-metal or metalloid to those atoms.", "The values leave out spin–orbit coupling.", "The remaining notes are on the crystal's structure and ground state.", "In our tests on oxides of divalent Mn or Ni, the gap in r²SCAN with a U was mostly too narrow, by up to 1.8 eV.", "With spin–orbit coupling a gap in r²SCAN+U is usually too narrow, so it needn't be nearer the real one than the gap without.", "r²SCAN+U can choose the wrong magnetic order, or give one to a crystal that really has none."], "structure": {"cell": {"a": 5.776, "b": 5.791, "c": 9.968, "beta": 125.13}, "sites": [["Sr", "4e", 0.2412, 0.0319, 0.7482], ["Ni", "2a", 0, 0, 0], ["U", "2d", 0.5, 0, 0.5], ["O", "4e", 0.1795, 0.2144, 0.4638], ["O", "4e", 0.2472, 0.7165, 0.4616], ["O", "4e", 0.322, 0.0157, 0.2504]], "relaxed_in": "r²SCAN+U (U = 2.4 eV on Ni and 1 eV on uranium)", "starting_structure": "a calculated one from the Materials Project"}, "values": {"mean_charges_e": {"Sr": 1.63, "Ni": 1.36, "U": 2.9, "O": -1.25}, "mean_basin_volumes_Å3": {"Sr": 16.3, "Ni": 8.9, "U": 13.7, "O": 13.5}}, "ground_state": {"method": "r²SCAN+U", "program": "our DFT code", "energy_above_hull_meV_per_atom": 23, "magnetic_order": "antiferromagnetic"}, "run_times": {"this_property": ["Our DFT code, r²SCAN+U single point with Bader charges (20 atoms, 150 k-points, spin-polarised): 71 s on 16 vCPUs (AMD EPYC)."]}}